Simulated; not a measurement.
{"formula": "C7H7I2N", "space_group": "Pbcn", "property": "relaxed structure and formation energy", "method": {"name": "r²SCAN+rVV10", "program": "dft", "known_error": "On molecular and organic crystals with hydrogen in our tests, none with a Hubbard U, it put 14 formation energies 0.1 eV per atom below their measured enthalpies, and made volumes 5% too small, on average. Its competing phases and elements may have used any of our builds. Put on one zero, their energies agreed within 0.13 meV per atom in nine of ten, but about one magnetic run in fifty ended in another state."}, "notes": ["The values with spin–orbit coupling rest on a further run, with no atom moved. All the others leave it out.", "The hull is built from a list of measured and predicted phases of these elements, in the same method. Most of those were relaxed by a learned potential and then loosely by DFT, which in a few left the potential's cell as it was.", "The formation energy leaves out zero-point energy, which matters with so much hydrogen.", "The cohesive energy is relative to free atoms, and not to free molecules.", "An organic compound can lie far above the hull and still keep, since its bonds change only over high barriers.", "The groups are judged by their atoms' distances, and leave out bonds to metals.", "A label such as C1 counts that element's sites, in the structure's order.", "The formation energy is relative to graphite, H₂ molecules, N₂ molecules and solid I₂.", "Our list of phases has no other structure of this formula, so none was compared.", "In a crystal of molecules, the gap in r²SCAN+rVV10 was typically 35 to 45% narrower than by G₀W₀ in our tests."], "values": {"formation_energy_eV_per_atom": 0.019, "energy_above_hull_meV_per_atom": 255, "cohesive_energy_eV_per_atom": 4.57, "band_gap_eV": 3.0, "gap_is_direct": false, "least_direct_gap_eV": 3.07, "density_g_per_cm3": 2.71, "volume_Å3_per_atom": 12.95, "magnetic_order": "none", "formation_energy_with_spin_orbit_eV_per_atom": 0.021, "band_gap_with_spin_orbit_eV": 2.96, "least_direct_gap_with_spin_orbit_eV": 3.0, "covalent_groups_of_non_metals_per_formula_unit": {"C7H7I2N": 1}, "dimensions_of_bonding": 0, "is_polar": false, "nearest_neighbours_Å": {"C–H": 1.09, "C–N": 1.32, "C–C": 1.39, "C–I": 2.12}, "neighbours": {"C1": "1 H at 1.09 Å and 2 C at 1.39 Å (C–C–C 122°)", "C2": "1 N at 1.32 Å, 1 C at 1.40 Å (N–C–C 124°) and 1 I at 2.12 Å", "C3": "3 C (1 at 1.39, 1 at 1.40 and 1 at 1.49 Å)", "C4": "3 H at 1.09 Å and 1 C at 1.49 Å", "H1, H2, H3 and H4": "1 C at 1.09 Å", "N": "2 C at 1.32 Å (118° apart)", "I": "1 C at 2.12 Å"}, "lowest_mixture_of_other_formulas": [{"formula": "C", "share_of_atoms": 0.368}, {"formula": "NH4I3", "space_group": "Pnma", "share_of_atoms": 0.235, "formation_energy_eV_per_atom": -0.387, "structure_is_from": "the Materials Project"}, {"formula": "CH4", "space_group": "I-43m", "share_of_atoms": 0.221, "formation_energy_eV_per_atom": -0.258, "structure_is_from": "the Materials Project"}, {"formula": "NH4I", "space_group": "P4/nmm", "share_of_atoms": 0.176, "formation_energy_eV_per_atom": -0.499, "structure_is_from": "the Materials Project"}], "energy_above_that_mixture_meV_per_atom": 255}, "structure": {"cell": {"a": 7.547, "b": 14.552, "c": 8.018}, "sites": [["C", "4c", 0, 0.032, 0.25], ["C", "8d", 0.1236, 0.11, 0.6694], ["C", "8d", 0.1366, 0.0141, 0.6685], ["C", "8d", 0.2146, 0.4628, 0.5895], ["H", "4c", 0, 0.1067, 0.25], ["H", "8d", 0.087, 0.487, 0.6366], ["H", "8d", 0.212, 0.473, 0.4546], ["H", "8d", 0.2253, 0.3895, 0.6147], ["N", "4c", 0, 0.8434, 0.25], ["I", "8d", 0.1903, 0.3113, 0.0321]], "relaxed_in": "r²SCAN+rVV10", "before_relaxation": {"source": "a measured one from the Crystallography Open Database", "space_group": "Pbcn", "cell": {"a": 7.619, "b": 14.63, "c": 8.106}, "sites": [["C", "4c", 0, 0.0294, 0.25], ["C", "8d", 0.1231, 0.1112, 0.6711], ["C", "8d", 0.1355, 0.0162, 0.6694], ["C", "8d", 0.2159, 0.4648, 0.5916], ["H", "4c", 0, 0.0943, 0.25], ["H", "8d", 0.1049, 0.4838, 0.6422], ["H", "8d", 0.2126, 0.4779, 0.473], ["H", "8d", 0.2328, 0.399, 0.6085], ["N", "4c", 0, 0.8414, 0.25], ["I", "8d", 0.1937, 0.3097, 0.0366]]}}, "measured": ["Measured at 120 K: a = 7.619 Å, b = 14.630 Å and c = 8.106 Å (Pugh, Acta Crystallographica C, 2006; COD 2015607). The relaxed volume is 2.5% smaller. In the measured cell, the relaxed fractional coordinates put every atom but H within 0.05 Å of its measured place, and every H within 0.19 Å. A measured place of H is often rough, above all where it was found with X-rays, which hardly see H and put it too near the atom that it is bonded to."], "notes_on_the_results": {"notes": ["DFT reaches this structure both by itself and after a learned potential has taken the relaxation's first steps. No distortion of lower symmetry was looked for, except any that an order of spins or orbitals brings, so the crystal may be unstable against one.", "The strongest bonds, judged by their lengths, form separate C₇H₇NI₂ groups, and the shortest contact between those is H–H at 2.24 Å. Between atoms other than H it is C–C at 3.42 Å.", "No moments survive from a start with parallel spins.", "The band gap is indirect, from a point near k = (0.4, 0, 0) to a point near k = (0, 0, 0.16). The least direct gap lies at a point near k = (0.36, 0.08, 0.04). Here k is in the reciprocal axes of the conventional cell."]}, "run_times": {"relaxation_and_ground_state": ["The learned potential PET-MAD, first guess at the structure, which DFT may not use (68 atoms): 23 s on 4 vCPUs (AMD EPYC).", "r²SCAN+rVV10 single point, 3 runs (68 atoms): from 6 s (8 k-points) to 30 s (18 k-points, spin-polarised) on 16 vCPUs, summing to 56 s.", "r²SCAN+rVV10 relaxation, 5 runs (68 atoms): from 9 s (18 k-points, 2 steps) to 53 s (12 k-points, 12 steps) on 16 vCPUs, summing to 2.0 min.", "r²SCAN+rVV10 single point with band energies, 3 runs (68 atoms, 18 k-points): from 20 s (bands at 21 k-points) to 36 s (bands at 23 k-points) on 16 vCPUs (Intel Xeon), summing to 79 s.", "r²SCAN+rVV10+SOC single point with band energies (68 atoms, 8 k-points, bands at 16 k-points): 38 s on 16 vCPUs (AMD EPYC).", "Together these used 80 vCPU-minutes."]}}